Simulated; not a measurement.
{"molecule": "RhBr2", "what": "How rhodium dibromide ionises, takes up an electron and breaks into ions, in the gas", "formula": "Br2Rh", "about": "Each species is calculated as one molecule in vacuum, in its lowest form found. Molecules are chosen to fill series, and some have never been made.", "series": ["The ions of MBr2, in the gas", "The ions of RhX2, in the gas", "The ions of RhCl₂₋ₙBrₙ, in the gas", "The ions of RhBrₙ, in the gas", "Ions by the loss of Br from MBr2, in the gas", "Ions by the loss of X from RhX2, in the gas", "Ions by the loss of Br from RhBrₙ, in the gas"], "method": {"program": "PySCF 2.15.1, with density fitting. Our own code converges most of its orbitals, by direct minimisation, moves the atoms, and does some of its sums in a faster order.", "structures": "Relaxed in ωB97X-D3(BJ) and def2-TZVP (def2-SVP on C and H past 12 atoms), with core potentials beyond Kr, and with diffuse s and p functions for an anion. Differences of its forces gave the harmonic vibrations. Hirshfeld's charges and spins rest on spherical, spin-restricted Hartree–Fock atoms in their ground configurations, with fractional fillings.", "search": "A neutral's shapes, conformers and spins were searched with the learned potential OrbMol-v2, and then with DFT. Each ion was relaxed in its likely spins, first in def2-SVP, from the neutral's structure, from forms that the potential proposed and, with up to 8 atoms, from stretched and bent ones. It's the lowest form that any start reached, even if its bonds changed. Other isomers weren't searched for, and may lie lower.", "energies": "Differences of single points on those structures, with all electrons and scalar relativity (X2C), in x2c-TZVPPall with diffuse s, p and d functions (on H, x2c-TZVPall with a diffuse s). Each electronic state is the lowest found in ωB97X-D3(BJ), and the other methods start from it. Open shells are unrestricted, and so is a singlet where that was found to lower it. The main method is ωB97M-V, whose VV10 term is added after convergence, and B2GP-PLYP is a double hybrid. Each species has the spin that is lowest in ωB97M-V, unless all three other functionals put another lower. PBE0, and r²SCAN more so, tend to spread a hole or an extra electron too widely, which makes such ions too stable. An anion counts only if it holds its electron, in ωB97M-V and at its own structure, since the energy of one that doesn't depends on the basis.", "CCSD(T)": "On BHandHLYP's determinant of the same state, in x2c-QZVPPall with diffuse s to f functions (on H, x2c-TZVPPall with diffuse s and p). The empty orbitals are cut to the natural ones with fillings over about 10⁻⁴, and MP2 adds the rest. The valence is correlated, with the outer core of groups 1 to 12 and the filled d shell of groups 13 and 14. It isn't extrapolated to a complete basis.", "shared_terms": "Every method's value includes the same spin–orbit shift, from two-component X2C with Boettger's screening, in a split-valence basis, with 30% exact and 70% non-collinear Slater exchange, whose spin part is scaled where a transition metal's spin would otherwise change. In tests that scaling itself lowered a state by up to 0.14 eV (2% of an ionisation energy), and which states had it isn't recorded. The shift can also miss much of a degenerate level's lowering, which matters most in small radicals of heavy metals. Adiabatic values and thresholds are for 0 K, with the same unscaled zero-point energies. Vertical ones have none. An affinity is positive where the anion lies below the neutral.", "neutrals_whose_search_was_refined_in_PBE0-D3(BJ)_in_dft": ["RhBr2", "RhBr"]}, "checks_against_measurements": ["On 24 measured vertical ionisation energies of transition metals' compounds (d⁰ and d¹⁰ halides and oxides, metallocenes and two carbonyls), ωB97M-V is off by a mean of 0.22 eV (2.3%), which passes the limit of 5% that was set beforehand, as do its trends. It had no case like this one, so this counts as unchecked.", "On 23 measured adiabatic ionisation energies of transition metals' compounds (small oxides, carbonyls, Cp compounds and three monofluorides), ωB97M-V is off by a mean of 0.22 eV (2.9%), which passes the limit of 5% that was set beforehand, as do its trends. It had no case like this one, so this counts as unchecked.", "On 36 measured adiabatic electron affinities of transition metals' compounds (mostly oxides and carbonyls, with only two halides), ωB97M-V is off by a mean of 0.20 eV (9.8%), which passes the limit of 12% that was set beforehand, as do its trends. It had no case like this one, so this counts as unchecked.", "On 14 measured vertical detachment energies (two thirds of them of metal halides' closed-shell anions), ωB97M-V is off by a mean of 0.13 eV (2.7%), but that is too few to judge. It gave no value for 1 more. Its mean signed error is -2.0%, and its largest is 0.22 eV. Its differences between related molecules are 17% off, and 5 of the 5 that are clearly not zero have the right sign. The other methods' mean errors are PBE0-D3(BJ) 11.1% on 14, r²SCAN-D4 15.0% on 14, B2GP-PLYP-D3(BJ) 5.4% on 14, CCSD(T) 1.2% on 14.", "On 16 measured thresholds of dissociative ionisation (of halomethanes, three hydrides and three carbonyls), ωB97M-V is off by a mean of 0.25 eV (2.1%), which passes the limit of 3% that was set beforehand, as do its trends. It had no case like this one, so this counts as unchecked.", "Vertical affinities and the other thresholds have no check of their own."], "check_of_the_search": "120 of these molecules, of up to 25 atoms, were drawn at random and calculated again from other starts, with twice the search. Of 63 main-group ones, 59 kept their ionisation energies and adiabatic affinity within 0.05 eV (about 0.5% of an ionisation energy), and in 1 a value changed by over 0.2 eV or only one search found the ion. Of 57 with a transition metal, 54 kept their ionisation energies and adiabatic affinity within 0.05 eV (about 0.5% of an ionisation energy), and in none a value changed by over 0.2 eV or only one search found the ion.", "check_in_a_second_code": "Psi4 1.11 repeated ωB97M-V's single points for 56 small molecules drawn at random, from its own first guess and with no search for the electronic state. Of 99 adiabatic ionisation energies and affinities, 88 agree within 0.02 eV (about 0.2% of an ionisation energy, or 1% of an affinity), and 9 differ by over 0.1 eV. In 8 of those Psi4's total energies are the higher, as they would be if it stopped in a higher state. The median difference is 0.3 meV. ", "doubts": ["Some of these results are doubtful; see the notes after them."], "ionisation": {"vertical_ionisation_energy": {"eV": {"ωB97M-V": 9.92, "PBE0-D3(BJ)": 9.52, "r²SCAN-D4": 9.23, "B2GP-PLYP-D3(BJ)": 9.64, "CCSD(T)": 9.71}, "agreement": "They agree on its sign, and span 0.69 eV (7% of ωB97M-V's).", "of_which_eV": {"spin–orbit": 0.0}}, "adiabatic_ionisation_energy": {"eV": {"ωB97M-V": 9.69, "PBE0-D3(BJ)": 9.54, "r²SCAN-D4": 9.36, "B2GP-PLYP-D3(BJ)": 9.49, "CCSD(T)": 9.49}, "agreement": "They agree on its sign, and span 0.33 eV (3% of ωB97M-V's).", "of_which_eV": {"zero-point": 0.01, "spin–orbit": -0.03}}, "the_ion's_relaxation_from_the_neutral's_structure_in_ωB97M-V_eV": -0.21, "the_orbital_that_is_emptied_in_ωB97M-V": {"percent_on": {"Rh 4d": 93, "Br 4p": 7}, "rms_radius_Å": 1.1, "without_that_electron_it_is_a": "quintet"}}, "attachment": {"vertical_electron_affinity": {"eV": {"ωB97M-V": 3.42, "PBE0-D3(BJ)": 3.21, "r²SCAN-D4": 3.19, "B2GP-PLYP-D3(BJ)": 3.49, "CCSD(T)": 3.46}, "agreement": "They agree on its sign, and span 0.30 eV (9% of ωB97M-V's).", "of_which_eV": {"spin–orbit": 0.0}}, "adiabatic_electron_affinity": {"eV": {"ωB97M-V": 3.55, "PBE0-D3(BJ)": 3.3, "r²SCAN-D4": 3.27, "B2GP-PLYP-D3(BJ)": 3.59, "CCSD(T)": 3.54}, "agreement": "They agree on its sign, and span 0.32 eV (9% of ωB97M-V's).", "of_which_eV": {"zero-point": 0.01, "spin–orbit": 0.01}}, "anion's_vertical_detachment_energy": {"eV": {"ωB97M-V": 3.64, "PBE0-D3(BJ)": 3.4, "r²SCAN-D4": 3.34, "B2GP-PLYP-D3(BJ)": 3.69, "CCSD(T)": 3.63}, "agreement": "They agree on its sign, and span 0.35 eV (10% of ωB97M-V's).", "of_which_eV": {"spin–orbit": -0.03}}, "the_ion's_relaxation_from_the_neutral's_structure_in_ωB97M-V_eV": -0.12, "the_extra_electron's_orbital_in_the_relaxed_anion_in_ωB97M-V": {"percent_on": {"Rh 4d": 62, "Rh 5s": 25, "Br 4p": 12}, "rms_radius_Å": 1.5, "without_that_electron_it_is_a": "quartet"}}, "breaking": {"a_threshold_is": "The least energy that an electron has to bring, for two parts at rest in their lowest forms. An ion can appear later than that, since no barrier or rate of breaking is calculated, and attachment happens only at the molecule's resonances, which aren't calculated either. A negative threshold means that the step gives out energy. To break a bond into neutrals or an ion pair, an electron usually has to excite the molecule first, which can take several eV more than the energy given. Only the breaks that are listed were calculated, and another, such as one within a ligand or the loss of H2 or HX, may need less.", "breaks": [{"parts": [{"species": "RhBr", "name": "rhodium monobromide", "spins": {"RhBr": "triplet", "RhBr⁺": "quartet", "RhBr⁻": "doublet"}, "in_ωB97M-V_eV": {"adiabatic ionisation energy": 8.78, "adiabatic electron affinity": 1.59}}, {"species": "Br", "name": "bromine atom", "spins": {"Br": "doublet", "Br⁺": "triplet", "Br⁻": "singlet"}, "in_ωB97M-V_eV": {"adiabatic ionisation energy": 11.71, "adiabatic electron affinity": 3.23}}], "thresholds": [{"bond dissociation energy at 0 K": "RhBr2 → RhBr + Br", "eV": {"ωB97M-V": 2.38, "PBE0-D3(BJ)": 2.67, "r²SCAN-D4": 2.95, "B2GP-PLYP-D3(BJ)": 2.42, "CCSD(T)": 2.57}, "agreement": "They agree on its sign, and span 0.57 eV (24% of ωB97M-V's).", "of_which_eV": {"zero-point": -0.02, "spin–orbit": -0.15}}, {"dissociative ionisation": "e⁻ + RhBr2 → RhBr⁺ + Br + 2 e⁻", "eV": {"ωB97M-V": 11.16, "PBE0-D3(BJ)": 11.32, "r²SCAN-D4": 11.49, "B2GP-PLYP-D3(BJ)": 11.16, "CCSD(T)": 11.29}, "agreement": "They agree on its sign, and span 0.33 eV (3% of ωB97M-V's).", "of_which_eV": {"zero-point": -0.02, "spin–orbit": -0.31}, "dissociation_energy_of_RhBr2⁺_into_these_in_ωB97M-V_eV": 1.48}, {"dissociative ionisation": "e⁻ + RhBr2 → RhBr + Br⁺ + 2 e⁻", "eV": {"ωB97M-V": 14.09, "PBE0-D3(BJ)": 14.42, "r²SCAN-D4": 14.76, "B2GP-PLYP-D3(BJ)": 14.09, "CCSD(T)": 14.24}, "agreement": "They agree on its sign, and span 0.67 eV (5% of ωB97M-V's).", "of_which_eV": {"zero-point": -0.02, "spin–orbit": -0.2}, "dissociation_energy_of_RhBr2⁺_into_these_in_ωB97M-V_eV": 4.41}, {"dissociative attachment": "e⁻ + RhBr2 → RhBr⁻ + Br", "eV": {"ωB97M-V": 0.79, "PBE0-D3(BJ)": 1.12, "r²SCAN-D4": 1.27, "B2GP-PLYP-D3(BJ)": 0.75, "CCSD(T)": 0.93}, "agreement": "They agree on its sign, and span 0.52 eV (66% of ωB97M-V's).", "of_which_eV": {"zero-point": -0.03, "spin–orbit": -0.22}, "dissociation_energy_of_RhBr2⁻_into_these_in_ωB97M-V_eV": 4.34}, {"dissociative attachment": "e⁻ + RhBr2 → RhBr + Br⁻", "eV": {"ωB97M-V": -0.85, "PBE0-D3(BJ)": -0.59, "r²SCAN-D4": -0.38, "B2GP-PLYP-D3(BJ)": -0.81, "CCSD(T)": -0.69}, "agreement": "They agree on its sign, and span 0.47 eV (55% of ωB97M-V's).", "of_which_eV": {"zero-point": -0.02, "spin–orbit": 0.0}, "dissociation_energy_of_RhBr2⁻_into_these_in_ωB97M-V_eV": 2.7}, {"ion pair": "e⁻ + RhBr2 → RhBr⁺ + Br⁻ + e⁻", "eV": {"ωB97M-V": 7.93, "PBE0-D3(BJ)": 8.06, "r²SCAN-D4": 8.17, "B2GP-PLYP-D3(BJ)": 7.93, "CCSD(T)": 8.03}, "agreement": "They agree on its sign, and span 0.24 eV (3% of ωB97M-V's).", "of_which_eV": {"zero-point": -0.02, "spin–orbit": -0.16}}]}], "notes": ["In ωB97M-V the lowest dissociative ionisation here is e⁻ + RhBr2 → RhBr⁺ + Br + 2 e⁻, at 11.16 eV. It's the lowest in the other methods too.", "In ωB97M-V the lowest dissociative attachment here is e⁻ + RhBr2 → RhBr + Br⁻, at -0.85 eV. It's the lowest in the other methods too."]}, "structures": [{"species": "RhBr2", "spin": "quartet", "⟨S²⟩_in_ωB97M-V": 3.76, "spins_relaxed": ["doublet", "quartet"], "electronic_energies_of_other_low_spins_over_this_one_eV": {"doublet": {"ωB97M-V": 0.44, "PBE0-D3(BJ)": 0.35, "r²SCAN-D4": 0.26, "B2GP-PLYP-D3(BJ)": 0.34, "note": "This is a mixture of spins (⟨S²⟩ is 1.76 in ωB97M-V), so the pure doublet's gap may differ much."}}, "in_ωB97X-D3(BJ)": {"parts": [{"part": "Rh", "count": 1, "Hirshfeld_charge_e": 0.44, "Hirshfeld_spin": 2.38}, {"part": "Br", "count": 2, "distances_Å": {"Rh–Br": 2.34}, "Hirshfeld_charge_e": -0.22, "Hirshfeld_spin": 0.31}], "angles_degrees": {"Br–Rh–Br": [180]}, "zero_point_energy_eV": 0.04, "harmonic_wavenumbers_cm⁻¹": "46 46 221 336", "atoms_Å": "Rh 0.000 0.000 0.000; Br 2.197 -0.166 0.788; Br -2.197 0.166 -0.788"}}, {"species": "RhBr2⁺", "spin": "triplet", "⟨S²⟩_in_ωB97M-V": 2.02, "spins_relaxed": ["singlet", "triplet", "quintet"], "electronic_energies_of_other_low_spins_over_this_one_eV": {"singlet": {"ωB97M-V": 0.2, "PBE0-D3(BJ)": 0.2, "r²SCAN-D4": 0.17, "B2GP-PLYP-D3(BJ)": -0.17, "note": "This is a mixture of spins (⟨S²⟩ is 0.98 in ωB97M-V), so the pure singlet's gap may differ much. It's probably about twice as large."}, "quintet": {"ωB97M-V": 0.21, "PBE0-D3(BJ)": -0.06, "r²SCAN-D4": -0.16, "B2GP-PLYP-D3(BJ)": 0.07}}, "starts_relaxed": {"by the learned potential": 64, "by DFT": 19}, "in_ωB97X-D3(BJ)": {"parts": [{"part": "Rh", "count": 1, "Hirshfeld_charge_e": 0.67, "Hirshfeld_spin": 1.38}, {"part": "Br", "count": 2, "distances_Å": {"Rh–Br": 2.236}, "Hirshfeld_charge_e": 0.17, "Hirshfeld_spin": 0.31}], "angles_degrees": {"Br–Rh–Br": [92]}, "zero_point_energy_eV": 0.049, "harmonic_wavenumbers_cm⁻¹": "102 344 345", "atoms_Å": "Rh 0.000 0.000 0.000; Br 0.989 -0.907 1.789; Br -2.024 -0.672 0.672"}}, {"species": "RhBr2⁻", "spin": "triplet", "⟨S²⟩_in_ωB97M-V": 2.01, "spins_relaxed": ["singlet", "triplet"], "electronic_energies_of_other_low_spins_over_this_one_eV": {"singlet": {"ωB97M-V": 0.41, "PBE0-D3(BJ)": 0.4, "r²SCAN-D4": 0.52, "B2GP-PLYP-D3(BJ)": 0.47, "note": "This is a mixture of spins (⟨S²⟩ is 1.00 in ωB97M-V), so the pure singlet's gap may differ much. It's probably about twice as large."}}, "starts_relaxed": {"by the learned potential": 36, "by DFT": 13}, "in_ωB97X-D3(BJ)": {"parts": [{"part": "Rh", "count": 1, "Hirshfeld_charge_e": -0.02, "Hirshfeld_spin": 1.82}, {"part": "Br", "count": 2, "distances_Å": {"Rh–Br": 2.445}, "Hirshfeld_charge_e": -0.49, "Hirshfeld_spin": 0.09}], "angles_degrees": {"Br–Rh–Br": [180]}, "zero_point_energy_eV": 0.034, "harmonic_wavenumbers_cm⁻¹": "55 55 174 265", "atoms_Å": "Rh 0.000 0.000 0.000; Br 2.298 -0.156 0.819; Br -2.296 0.174 -0.822"}}], "notes_on_the_results": {"doubts": ["The spin–orbit shift, which is only rough for a transition metal's ions, is 0.31 eV for e⁻ + RhBr2 → RhBr⁺ + Br + 2 e⁻.", "The methods disagree on the spin of RhBr2⁺: the singlet is lower in B2GP-PLYP-D3(BJ), by up to 0.17 eV. The relaxed RhBr2⁺ is taken as the triplet in every method.", "The methods disagree on the spin of RhBr2⁺: the quintet is lower in PBE0-D3(BJ) and r²SCAN-D4, by up to 0.16 eV. The relaxed RhBr2⁺ is taken as the triplet in every method.", "In the reference determinant of B2GP-PLYP-D3(BJ), RhBr2⁺ is a mixture of spins (⟨S²⟩ is 2.22, against 2.00 for a pure triplet), which makes B2GP-PLYP-D3(BJ) less sure.", "In the reference determinant of CCSD(T), RhBr⁻ is a mixture of spins (⟨S²⟩ is 1.49, against 0.75 for a pure doublet), which makes CCSD(T) less sure.", "In r²SCAN-D4 the adiabatic ionisation energy is above the vertical one, by up to 0.15 eV in electronic energy, which a method's own lowest structures and states couldn't give. These are single points on ωB97X-D3(BJ)'s, so at least one of the two values is poor there."]}, "run_times": ["ωB97X-D3(BJ) relaxations of a neutral species, with its vibrations, and its single points in four functionals and with spin–orbit coupling, and its ions at that structure, its Hartree–Fock orbitals and its dipole in small fields, in PySCF, 3 runs (1 to 3 atoms): 18 to 802 s each on 4 vCPUs (AMD EPYC).", "CCSD(T) in a quadruple-zeta basis, in PySCF, 9 runs (2 to 3 atoms): 110 to 726 s each on 8 vCPUs (AMD EPYC, Intel Xeon).", "search over the ions' shapes, conformers and spins, with the learned potential OrbMol-v2 (3 atoms): 22 s on 4 vCPUs (AMD EPYC).", "ωB97X-D3(BJ) relaxations of a cation, with its vibrations, and its single points in four functionals and with spin–orbit coupling, in PySCF, 3 runs (1 to 3 atoms): 17 to 1,545 s each on 4 vCPUs (AMD EPYC).", "ωB97X-D3(BJ) relaxations of an anion, with its vibrations, and its single points in four functionals and with spin–orbit coupling, in PySCF, 3 runs (1 to 3 atoms): 22 to 1,534 s each on 4 vCPUs (AMD EPYC, Intel Xeon).", "CCSD(T) in a quadruple-zeta basis, in PySCF, 3 runs (1 atoms): 13 to 16 s each on 4 vCPUs (AMD EPYC)."]}